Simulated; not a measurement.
{"formula": "Mn2IrPt9", "space_group": "P4/mmm", "property": "orbital make-up of the electronic states", "method": {"name": "r²SCAN, with Löwdin's projections of the states", "program": "our DFT code", "known_error": "In our tests on 61 crystals, our DFT code and VASP agreed within 0.05 eV on a centre and 1 point on a share nine times in ten, but another choice of orbitals often changes a share by 10 to 60% of itself, and typically moves a centre by 0.1 eV, or by 0.3 for an early metal's d and 0.7 for a metal's p."}, "notes": ["Our DFT code projects the states on free atoms' orbitals, made orthogonal by Löwdin's method, and our own script averages over energy, so counts and shares are approximate.", "A shell's centre is the mean energy of the middle 80% of its filled states, over all its element's atoms, and its marks are the means around their 10% and 90% points. Its count includes its share of the bonds, so a formally empty shell has one too.", "Energies are from the Fermi level, and states are counted down to −12 eV. A shell may have gaps between its marks, so its centre is a mean and needn't be a level. Weight in a distant band can pull a mark far out, and the centre too.", "Densities of states are of both spins, and are converged to about 5%, except beside narrow peaks and in dips. Those at the Fermi level are averaged over about 0.1 eV, so beside a steep edge they take in its tail.", "The rest of the states lies in shells that aren't named, such as most elements' outer s, or in no orbital, as between the atoms. Most metals' empty p shells aren't projected on, so their neighbours' counts and shares take in part of that weight.", "These states are calculated without spin–orbit coupling, which would split Ir 5d and Pt 5d.", "The remaining notes are on the crystal's structure and ground state.", "The magnetic orders were compared without spin–orbit coupling, which is strong on Ir, and can change which is lowest.", "r²SCAN can give a metal moments that are too large, or that the real one lacks, and can choose the wrong order."], "values": {"filled_shells": {"Mn 3d": {"electrons_per_atom": 5.5, "centre_eV": -2.91, "lower_mark_eV": -5.3, "upper_mark_eV": -1.0}, "Ir 5d": {"electrons_per_atom": 7.9, "centre_eV": -3.1, "lower_mark_eV": -6.3, "upper_mark_eV": -0.4}, "Pt 5d": {"electrons_per_atom": 9.0, "centre_eV": -3.57, "lower_mark_eV": -6.1, "upper_mark_eV": -0.9}}, "states_at_the_fermi_level_per_eV_per_atom": 0.94, "mean_states_per_eV_per_atom_in_ranges_from_the_fermi_level": {"−1.5 to 0 eV": 1.09, "−0.3 to 0 eV": 0.99, "0 to 0.3 eV": 0.83, "0 to 1.5 eV": 0.49}, "shares_at_the_fermi_level_percent": {"Pt 5d": 77, "Ir 5d": 12, "Mn 3d": 4, "the rest": 7}, "states_at_the_fermi_level_per_eV_per_atom_of_its_element": {"Mn 3d": 0.21, "Ir 5d": 1.34, "Pt 5d": 0.96}}, "structure": {"cell": {"a": 3.91, "c": 11.782}, "sites": [["Mn", "2g", 0, 0, 0.3338], ["Ir", "1a", 0, 0, 0], ["Pt", "1c", 0.5, 0.5, 0], ["Pt", "2e", 0, 0.5, 0.5], ["Pt", "2h", 0.5, 0.5, 0.3346], ["Pt", "4i", 0, 0.5, 0.1677]], "relaxed_in": "r²SCAN", "starting_structure": "a calculated one from the Alexandria database"}, "ground_state": {"method": "r²SCAN", "program": "our DFT code", "energy_above_hull_meV_per_atom": 47, "magnetic_order": "antiferromagnetic"}, "notes_on_the_results": {"notes": ["Within 1.5 eV of the Fermi level the density of states, per eV and atom and averaged over about 0.1 eV, is highest (1.35) at −1.40 eV. Within 1.5 eV of the Fermi level it is lowest (0.21) at the upper end of that range."]}, "run_times": {"this_property": ["Our DFT code, r²SCAN single point with density of states (24 atoms, 243 k-points, 867-point k-mesh for the density of states, spin-polarised): 2.9 min on 16 vCPUs (Intel Xeon)."]}}